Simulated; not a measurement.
{"formula": "SrHTe", "space_group": "R3m", "property": "effective masses", "method": {"name": "r²SCAN+rVV10 without spin–orbit coupling or phonons, as the bare bands' conductivity masses, averaged over each edge's carriers at 300 K", "program": "The DFT code and BoltzTraP2 26.3.1", "known_error": "In our tests against HSE06 with spin–orbit coupling, r²SCAN's mean masses were 8% off for the electrons of 12 semiconductors and 13% off for the holes of nine, which were mostly too light."}, "notes": ["A carrier's mass is the harmonic mean over directions.", "The distance to the next band is the least at one k-point, among the states within 0.1 eV of the edge.", "Spin–orbit coupling on its heavy atoms can change the masses markedly.", "Spin–orbit coupling splits a degenerate valence top, and can make the holes' density-of-states mass lighter.", "Coordinates of k are in the reciprocal axes of the conventional cell.", "The remaining notes are on the crystal's structure and ground state.", "The gap in r²SCAN+rVV10 is typically 20 to 30% too narrow, by our tests.", "With spin–orbit coupling a gap in r²SCAN+rVV10 is usually too narrow, so it needn't be nearer the real one than the gap without."], "values": {"electron_mass_mₑ": 0.58, "electron_masses_by_direction_mₑ": {"in the ab plane": 0.52, "along c": 0.77}, "electron_density_of_states_mass_mₑ": 1.6, "effective_density_of_conduction_states_at_300_K_per_cm3": 5.1e+19, "conduction_bottom_at": "zone-boundary point k = (0, 0.5, 1)", "distance_to_the_next_conduction_band_eV": 0.98, "hole_mass_mₑ": 0.74, "hole_masses_by_direction_mₑ": {"in the ab plane": 0.7, "along c": 0.85}, "hole_density_of_states_mass_mₑ": 1.3, "effective_density_of_valence_states_at_300_K_per_cm3": 3.8e+19, "valence_top_at": "zone-boundary point k = (0, 0, 1.5)", "distance_to_the_next_valence_band_eV": 0.0}, "structure": {"cell": {"a": 4.638, "c": 24.49}, "sites": [["Sr", "3a", 0, 0, 0], ["Sr", "3a", 0, 0, 0.1692], ["H", "3a", 0, 0, 0.322], ["H", "3a", 0, 0, 0.3534], ["Te", "3a", 0, 0, 0.5825], ["Te", "3a", 0, 0, 0.7542]], "relaxed_in": "r²SCAN+rVV10", "starting_structure": "a calculated one from the Alexandria database"}, "ground_state": {"method": "r²SCAN+rVV10", "program": "dft", "energy_above_hull_meV_per_atom": 51, "magnetic_order": "none"}, "notes_on_the_results": {"notes": ["Two bands meet at the valence top, to within 5 meV."]}, "run_times": {"this_property": ["r²SCAN+rVV10 single point with band energies (6 atoms, 64 k-points, bands at 48 k-points): 12 s on 4 vCPUs (Intel Xeon).", "r²SCAN+rVV10 single point with band energies, 5 runs (6 atoms, 64 k-points): from 8 s (bands at 229 k-points) to 17 s (bands at 320 k-points) on 16 vCPUs (Intel Xeon), summing to 58 s.", "BoltzTraP2, band interpolation and Boltzmann transport (6 atoms, 4 bands, 728 irreducible k-points): 28 s on 4 vCPUs (Intel Xeon).", "Together these used 18 vCPU-minutes."]}}